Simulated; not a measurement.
{"formula": "HfZrPd", "space_group": "P4/nmm", "property": "optical response and colour of a metal", "method": {"name": "r²SCAN", "program": "dft", "known_error": "In our tests on 21 metals, its reflectance near 633 nm missed the measured one by 4 percentage points in the median, but by 19 to 28 in copper, TiN and AuAl₂, and in an earlier test by 38 in VN."}, "notes": ["The spectrum is that of independent particles, without local fields or spin–orbit coupling. The free electrons' damping isn't calculated, but taken as 0.1 eV. The transitions between bands are smeared by 0.1 eV, and their lifetimes, which would smooth peaks and dips, are left out.", "A reflectance is a flat surface's at normal incidence, and the colour is that of its mirror reflection in daylight. They and ε are means over polarisations. The film is free-standing and has that mean ε, and the sunlight is AM1.5G. The sphere is far smaller than the wavelength, and a value for a range is a mean over photon energy. The dip is the lowest clear local minimum from 390 to 750 nm, and its place is only rough.", "The lowest plasmon is taken as the first energy at which ε₁ rises through zero with an ε₂ under 2, or under 5 if that zero is sharp. The strongest peak of energy loss can lie far higher. Over 8 eV ε₁ often grazes zero, so the plasmon can be many eV wide, and another zero could have counted. Its energy hasn't been tested against measurement."], "structure": {"origin_choice": 2, "cell": {"a": 3.301, "c": 10.806}, "sites": [["Hf", "2c", 0.25, 0.25, 0.0909], ["Zr", "2c", 0.25, 0.25, 0.4055], ["Pd", "2c", 0.25, 0.25, 0.7549]], "relaxed_in": "r²SCAN", "starting_structure": "a calculated one from the Open Quantum Materials Database"}, "values": {"unscreened_plasma_energy_of_free_electrons_eV": 4.47, "least_unscreened_plasma_energy_over_polarisations_eV": 3.96, "polarisation_of_plasmon_and_onset": "across c", "lowest_plasmon_eV": 12.8, "interband_onset_eV": null, "reflectance_percent": {"450 nm": 55, "550 nm": 61, "633 nm": 63, "650 nm": 63}, "permittivity_at_633_nm": {"ε1": -5.3, "ε2": 30}, "dip_in_reflectance": {"wavelength_nm": 440, "reflectance_percent": 54}, "interband_ε2": {"0.5 eV": 30, "0.75 eV": 35, "1 eV": 39, "1.25 eV": 28, "1.5 eV": 29, "2 eV": 29, "3 eV": 16, "5 eV": 11}, "plasmonic_quality_−ε1/ε2_at_633_nm": 0.17, "colour_CIELAB": {"L*": 82, "a*": 2, "b*": 5, "C*": 5}, "sunlight_absorbed_by_an_opaque_piece_percent": 39, "daylight_through_a_10_nm_film_percent": 19, "width_of_hyperbolic_range_eV": 0.0, "absorption_of_a_small_sphere_in_water_um2_per_um3": {"400 to 700 nm": 14, "700 to 1350 nm": 4.2}, "mean_interband_ε2_from_800_to_2500_nm": 32}, "ground_state": {"method": "r²SCAN", "program": "dft", "energy_above_hull_meV_per_atom": 1, "magnetic_order": "none"}, "notes_on_the_results": {"notes": ["The free electrons' plasma energy is 4.47 eV (4.7 across c and 4.0 along c). The plasmon is given for light polarised across c, where the crystal conducts best. That polarisation's ε₁ first rises through zero at 0.70 eV, but with an ε₂ of 27 that is too damped to count as a plasmon. The lowest zero that is sharp, or has little loss, is the plasmon at 12.80 eV.", "Up to 8 eV, the mean ε₂ of the transitions between bands has local peaks of 42 at 0.9 eV, 36 at 1.8 eV and 13 at 4.9 eV. For light polarised across c, the ε₂ of the transitions between bands is already over 1 at 0.3 eV, the lowest energy that is looked at, so no onset is given. A clear window, in which it stays under 1 just above the plasmon, is looked for only where the plasmon lies under 5 eV.", "At 633 nm, depending on the polarisation, it reflects 65% across c and 59% along c, a contrast of 6 points.", "Between 0.5 and 5 eV, a small sphere of it in water absorbs with its most prominent peak at 3.88 eV, where its cross-section for each volume is 49 μm² per μm³ and ε is −1.6 + 7.1i for the polarisation that absorbs most. The sphere's plasmon needs ε₁ near −3.5 and a small ε₂.", "From 0.71 eV to 1.83 eV, ε₁ is negative for one polarisation and positive for another, and that is the widest of several such stretches. But to count as hyperbolic it has to be larger in size than ε₂ in both, and no such range is 0.05 eV wide. Within that stretch it comes nearest at 1.30 eV, where ε is 9.1 + 29i across c and −7.9 + 26i along c."]}, "run_times": {"this_property": ["r²SCAN single point with independent-particle optics (6 atoms, 486 k-points, 123 bands, k·p interpolation between the k-points): 70 s on 4 vCPUs (AMD EPYC)."]}}